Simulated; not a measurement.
{"formula": "YPt2B", "space_group": "P6_222", "property": "phonon-limited electrical resistivity", "method": {"name": "An attempt at harmonic phonons and their coupling to the electrons by linear response in PBEsol, with spin–orbit coupling, and then at the Boltzmann equation, whose result our own script scales to the converged plasma energy", "program": "dft"}, "notes": ["The second relaxation has no spin–orbit coupling.", "It's in PBEsol since we don't run r²SCAN's linear response with spin–orbit coupling."], "caution": "Some of these results are doubtful; see the notes after them.", "values": {"resistivity_300K_microohm_cm": null}, "structure": {"cell": {"a": 5.322, "c": 7.963}, "sites": [["Y", "3c", 0.5, 0, 0], ["Pt", "6i", 0.1525, 0.305, 0], ["B", "3d", 0.5, 0, 0.5]], "relaxed_in": "r²SCAN", "starting_structure": "a calculated one from the Materials Project"}, "ground_state": {"method": "r²SCAN", "program": "dft", "energy_above_hull_meV_per_atom": 0, "magnetic_order": "none"}, "notes_on_the_results": {"notes": ["No value is given. It is a semimetal or a poor metal, with a plasma energy of 1.3 eV in PBEsol, whose few carriers depend too much on the functional and the mesh.", "The run's numbers follow all the same. They may be far off.", "The DFT code relaxed the crystal again in PBEsol, where its volume is 2.1% smaller. Linear response gave its harmonic phonons and their coupling to the electrons, with spin–orbit coupling, on a mesh that stands for a supercell 16 Å wide. The electrons' smearing of 0.4 eV, with which the phonons were calculated, can hide a weak charge-density wave. For the sums over the Fermi surface, the phonons and their coupling were interpolated onto a much denser mesh.", "By the Boltzmann equation, phonons give a perfect crystal 83.4 μΩ cm at 300 K, as the inverse of its mean conductivity. It is 102 in the plane of a and b, and 61.3 along c.", "Carriers, in PBEsol: a plasma energy of 1.28 eV, 0.19 states per eV per atom at the Fermi level, and a root mean square speed of 0.23 × 10⁶ m/s. The plasma energy is a root mean square over directions. It is 1.11 in the plane of a and b, and 1.56 along c. The density of states is averaged over much less than 0.1 eV, and a mean over that range differs from it.", "Scattering: λ = 0.11, and λ_tr = 0.13 with each collision counted by how much it turns the current. Half of λ_tr comes from phonons under 12.9 meV. The lifetime, by Drude's formula, is 35.9 fs.", "In μΩ cm, the resistivity is 1207 λ_tr over the square of the plasma energy in eV, times 0.92 for how fully 300 K excites the phonons, and times 0.94 for the rest: the current favours the states that scatter least, and the bands change within kT of the Fermi level. With only the temperature and the phonons' excitation changed, as in Ziman's formula, it rises by 0.379% per K at 300 K, and falls to 14.6 μΩ cm at 77 K, where that formula errs high. Half of the resistivity at 77 K comes from phonons under 9.8 meV.", "The mean free path, weighted by the current, is 11.2 nm. A square wire 8 nm wide along c, the best of three directions at right angles, would have 108 μΩ cm, if its walls scatter every electron diffusely. Wires in other directions may differ: in our two tests on cubic metals, they gave up to 7% more in NiAl, and about twice as much in ReO₃.", "By Drude's formula, the resistivity is scaled from the plasma energy on the Fermi surface's mesh to the converged one. The mean free path isn't scaled, and its change with the mesh isn't given. With an eighth of the points on the mesh for the Fermi surface, the resistivity comes out within 1%, and the wire's differs by 1%. The full mesh's density of states is within 3% of the converged one. The phonons' own mesh wasn't refined. At q = (0.5, 0, 0) and q = (0.5, 0, 0.5) in the reciprocal axes of the cell that is given, where a distortion would double the primitive cell, the phonons are merely interpolated, so an instability there could be missed."], "on_the_method": {"known_error": "In our tests on 16 heavy metals it gave 0.6 to 1.3 times the measured resistivities, and typically 0.85 times. Those runs had passed the checks that this one failed."}}, "run_times": {"this_property": ["PBEsol single point, 2 runs (12 atoms): 7 s (75 k-points) and 17 s (700 k-points) on 4 vCPUs (AMD EPYC).", "PBEsol relaxation (12 atoms, 245 k-points, 5 steps): 15 s on 4 vCPUs (AMD EPYC).", "PBEsol+SOC DFPT electron–phonon coupling with its ground state, Boltzmann resistivity and Eliashberg equations (12 atoms, 144 k-points, 18-point q-mesh, 3,888-point fine k- and q-mesh): 74 min on 60 vCPUs (Intel Xeon).", "Together these used 74 vCPU-hours."]}}